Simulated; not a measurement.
{"material": "amorphous Ge₂₉Sb₁₈S₅₃", "nominal_atomic_percent": {"Ge": 29.0, "S": 53.0, "Sb": 18.0}, "how_its_cells_were_made": "A learned potential (a NEP) cooled 6 melts of about 100 atoms (starting temperature 1200 K) at 0.7 K/ps, under 0.3 GPa, and another, PET-MAD, annealed them. VASP, in r²SCAN+rVV10 without spin, then relaxed each glass's atoms and volume at 0 K. The melts were cooled under a load, which was chosen to bring six trial glasses near their measured densities. So fast a quench leaves more disorder than a real glass has, and the composition may really crystallise or unmix.", "cell": "Number 5 of 6. One cell's values scatter about the glass's.", "atoms_in_the_cell": {"Ge": 29, "S": 53, "Sb": 18}, "structure": {"method": "A learned potential's quench, last relaxed in r²SCAN+rVV10 by our DFT code.", "cubic_cell_side_angstrom": 13.778, "positions_angstrom": {"Ge": [[5.22, 3.56, 3.21], [7.01, 1.86, 3.14], [13.73, 11.83, 8.55], [1.22, 2.94, 9.38], [3.52, 5.81, 4.87], [4.78, 8.91, 1.33], [2.83, 13.77, 10.49], [9.47, 1.36, 8.14], [12.41, 3.78, 5.14], [6.58, 12.44, 1.22], [2.48, 1.7, 12.27], [9.53, 11.08, 5.15], [9.35, 11.12, 13.58], [11.74, 0.71, 5.1], [12.03, 9.41, 4.48], [5.73, 12.63, 8.37], [7.83, 0.48, 5.1], [1.92, 4.79, 1.61], [2.6, 0.34, 6.31], [1.67, 8.39, 1.13], [6.58, 11.73, 11.65], [6.78, 11.2, 4.57], [13.66, 8.42, 9.04], [12.53, 9.93, 2.0], [0.36, 11.89, 4.26], [10.44, 2.45, 1.69], [10.75, 6.22, 3.03], [7.97, 4.89, 10.87], [1.81, 5.98, 7.86]], "S": [[10.45, 4.07, 3.61], [9.92, 0.35, 3.93], [9.85, 4.44, 9.75], [11.93, 7.07, 4.66], [2.16, 6.51, 9.99], [8.7, 13.07, 0.69], [6.67, 3.11, 10.85], [13.19, 12.12, 2.24], [2.96, 7.67, 13.22], [7.54, 6.24, 7.69], [10.19, 9.99, 1.56], [10.02, 1.89, 12.03], [9.42, 12.75, 7.06], [13.21, 1.9, 3.97], [4.78, 1.14, 5.6], [8.0, 13.17, 10.78], [11.63, 6.52, 0.97], [12.33, 7.42, 10.6], [4.17, 2.17, 13.7], [3.58, 6.92, 6.9], [2.35, 12.89, 4.22], [11.45, 2.11, 6.84], [5.21, 12.49, 13.22], [8.03, 2.5, 6.5], [2.89, 10.05, 1.99], [8.1, 2.69, 1.35], [9.1, 8.05, 10.19], [8.59, 5.15, 13.08], [3.65, 12.08, 7.24], [4.72, 0.64, 9.52], [10.96, 10.91, 12.1], [13.65, 9.25, 0.13], [1.93, 3.75, 7.4], [1.0, 0.72, 9.28], [9.33, 9.27, 6.63], [13.64, 6.86, 7.3], [8.72, 7.05, 2.62], [0.06, 11.3, 10.92], [13.06, 3.89, 9.84], [0.05, 3.97, 0.62], [4.8, 7.32, 3.28], [5.68, 4.68, 5.18], [12.15, 10.05, 8.06], [0.55, 9.77, 4.9], [5.6, 0.09, 2.56], [7.64, 10.0, 12.65], [5.7, 9.35, 7.15], [5.28, 10.88, 10.06], [1.18, 6.72, 2.55], [11.39, 13.29, 9.49], [12.71, 12.63, 5.84], [2.67, 3.51, 10.96], [6.66, 10.5, 2.31]], "Sb": [[5.58, 2.91, 7.06], [7.65, 1.42, 12.43], [3.75, 5.27, 13.53], [0.36, 1.59, 0.19], [2.63, 3.04, 3.51], [6.85, 7.12, 9.83], [2.69, 11.12, 11.04], [9.5, 7.57, 0.34], [9.96, 6.53, 8.43], [5.87, 5.69, 1.7], [10.82, 4.02, 13.16], [10.02, 11.24, 8.98], [0.17, 5.68, 11.32], [2.81, 0.85, 1.63], [2.07, 10.01, 8.45], [7.28, 8.58, 5.43], [12.21, 13.0, 11.76], [4.27, 10.4, 5.42]]}}, "density": {"method": "The volume that VASP's r²SCAN+rVV10 gave after the learned potential's quench.", "known_error": "It was about 4% under the measured density in 32 chalcogenide glasses and films.", "g_per_cm3": 3.81}, "thermal_conductivity": {"method": "Calculated by the harmonic theory of Allen and Feldman, in r²SCAN+rVV10 without spin, by our plane-wave PAW DFT code. That relaxed the cell's atoms again at its volume, to 0.003 eV/Å, and found its force constants by perturbation theory, at 300 eV and Γ. They were interpolated to 4×4×4 wavevectors, with the long-ranged forces of the Born charges. A mode's diffusivity sums its couplings to the others by the heat flux, and we gave that sum's delta function a Gaussian's standard deviation of 0.53 meV, which is four spacings of the lower half of the modes. The modes have Bose–Einstein statistics, and the structure is frozen at every temperature. Anharmonicity, the long free paths of sound waves, any electrons' heat and a film's interfaces are left out.", "known_error": "It usually reads low, and it failed its check on changes. For about 35 chalcogenide glasses and films at room temperature, it gave a median of about 0.75 of the measured value, and 0.6 to 1.15 for eight in ten. Most bulk selenides read about 0.7, as did Ge₂Sb₂Te₅, the best-measured film, while one laboratory's films and two Te-rich glasses mostly read high. It followed the changes among bulk Ge–Ga–Se glasses, but among like tellurides it did worse than assuming none. Other temperatures are unchecked, and many such glasses soften or crystallise below 600 K.", "at_300_k_w_per_m_k": 0.192, "along_x_y_and_z_at_300_k_w_per_m_k": [0.188, 0.216, 0.171], "by_temperature_w_per_m_k": {"100 K": 0.158, "150 K": 0.175, "200 K": 0.184, "250 K": 0.189, "300 K": 0.192, "400 K": 0.195, "500 K": 0.196, "600 K": 0.197}}, "dielectric_response": {"method": "Perturbation theory in r²SCAN+rVV10 by our DFT code, on one shifted k-point, with the ions' part from the harmonic modes at Γ. One soft mode can dominate that part in a cell.", "known_error": "These weren't checked against measurements, and defect levels in a quenched cell's gap can inflate them. In 99 chalcogenide cells the electronic constant was a median 6% above that of a method in VASP, and the static one 9%. In this cell, the program warned that the k-points may be too few for this response.", "electronic_dielectric_constant": 8.73, "static_dielectric_constant": 17.7, "mean_born_charges_e": {"Ge": 2.26, "S": -1.93, "Sb": 2.05}}, "run_times": ["r²SCAN+rVV10 relaxation, perturbation theory with a field and Allen–Feldman sums in our DFT code (100 atoms): 751 s on 16 vCPUs (AMD EPYC)."]}